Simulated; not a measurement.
{"formula": "CsYCdSe3", "space_group": "Cmcm", "property": "relaxed structure and ground state", "method": {"name": "r²SCAN", "program": "ABINIT 10.8.3", "in_general": "The crystal is relaxed with density functional theory in ABINIT, a plane-wave PAW code, using r²SCAN, a meta-GGA functional, with spin. DFT starts from a learned potential's guess (PET-MAD or PET-OMat) where that lies near the starting structure, and from the starting structure too where the guess goes far. A few collinear magnetic orders are tried wherever a moment survives, and the relaxation keeps the starting symmetry unless such an order lowers it. All this is at 0 K, for perfectly ordered crystals, without zero-point energy, spin–orbit coupling, a Hubbard U or long-range dispersion forces. ABINIT's PAW files are the JTH set, which was made with PBE."}, "values": {"volume_Å3_per_atom": 32.16, "density_g_per_cm3": 4.91, "formation_energy_eV_per_atom": -1.611, "band_gap_eV": 2.68, "least_direct_gap_eV": 2.68, "magnetic_order": "none"}, "structure": {"cell": {"a": 4.279, "b": 16.152, "c": 11.17}, "sites": [["Cs", "4c", 0, 0.2568, 0.25], ["Y", "4a", 0, 0, 0], ["Cd", "4c", 0, 0.5412, 0.25], ["Se", "4c", 0, 0.9413, 0.25], ["Se", "8f", 0, 0.3821, 0.5455]], "relaxed_in": "r²SCAN", "starting_structure": "a measured one from the Crystallography Open Database", "before_relaxation": {"space_group": "Cmcm", "cell": {"a": 4.239, "b": 15.819, "c": 11.064}, "sites": [["Cs", "4c", 0, 0.2576, 0.25], ["Y", "4a", 0, 0, 0], ["Cd", "4c", 0, 0.5423, 0.25], ["Se", "4c", 0, 0.9408, 0.25], ["Se", "8f", 0, 0.3796, 0.5451]]}}, "measured": ["Measured at 153 K: a = 4.239 Å, b = 15.819 Å and c = 11.064 Å (Mitchell et al., Inorganic Chemistry, 2003; COD 4313788). The relaxed volume is 4.1% larger. In the measured cell, the relaxed fractional coordinates put every atom within 0.04 Å of its measured place."], "notes_on_the_results": {"notes": ["Relaxed CsYCdSe₃: space group Cmcm, 12 atoms in the primitive cell, 32.16 Å³ per atom, 4.91 g/cm³", "Neighbours: Cs has 8 Se (2 at 3.67, 4 at 3.85 and 2 at 3.87 Å). Y has 6 Se (4 at 2.91 and 2 at 2.95 Å) [YSe₆ octahedron, angles 85 to 95°]. Cd has 4 Se (2 at 2.60 and 2 at 2.68 Å) [CdSe₄ tetrahedron, angles 106 to 123°]. Se1 has 2 Cd at 2.68 Å (106° apart), 2 Y at 2.95 Å and 2 Cs at 3.67 Å. Se2 has 1 Cd at 2.60 Å, 2 Y at 2.91 Å and 3 Cs (2 at 3.85 and 1 at 3.87 Å). The shortest Y–Cd distance is 3.58 Å.", "Formation energy: −1.611 eV per atom, from bcc Cs (space group Im-3m), hcp Y (space group P6_3/mmc, ferromagnetic in r²SCAN, unlike the real metal; the moments lower it by about 40 meV per atom), hcp Cd (space group P6_3/mmc) and trigonal Se (space group P3_121).", "Magnetism: no moments survive from a start with parallel spins.", "Band gap (r²SCAN): 2.68 eV, direct, at Γ."]}, "run_times": {"this_calculation": ["ABINIT, r²SCAN single point, 2 runs (12 atoms): 7.6 min (81 k-points) and 8.7 min (20 k-points, spin-polarised, light settings) on 16 vCPUs.", "The learned potential PET-OMat, finite-difference Hessian to precondition DFT's relaxation (12 atoms): 14 s on 4 vCPUs (Intel Xeon).", "ABINIT, r²SCAN relaxation (12 atoms, 20 k-points, 3 steps): 11 min on 16 vCPUs (Intel Xeon).", "ABINIT, r²SCAN single point with band energies (12 atoms, 24 k-points, bands at 53 k-points): 30 min on 16 vCPUs (AMD EPYC).", "Together these used 15 vCPU-hours."]}}